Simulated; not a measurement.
{"formula": "CsSmGeSe4", "space_group": "P2_12_12_1", "property": "relaxed structure and ground state", "method": {"name": "BLYP", "program": "our DFT code", "in_general": "The crystal is relaxed with density functional theory in our DFT code, a plane-wave PAW code, using BLYP, a GGA functional, with spin. DFT starts from a learned potential's guess (PET-MAD or PET-OMat) where that lies near the starting structure, and from the starting structure too where the guess goes far. A few collinear magnetic orders are tried wherever a moment survives, and the relaxation keeps the starting symmetry unless such an order lowers it. All this is at 0 K, for perfectly ordered crystals, without zero-point energy, spin–orbit coupling, a Hubbard U or long-range dispersion forces.", "caveats": ["Sm's empty 4f level may really lie below the conduction band, and narrow the gap.", "Holding 4f in the core can leave false steps in formation energy against La and Lu, which keep it in the valence. We haven't measured them in BLYP. A frozen 4f shell overstates the lanthanides' contraction. In our r²SCAN tests against measured cells, insulators' volumes were typically 2% too large with Pr or Nd and 1 to 2% too small with Dy to Tm, against 0.5% too large with Y, La or Lu.", "Our PAW files hold the 4f electrons of Sm in the core, as those of a trivalent ion, so its 4f moments and levels are left out unless a method treats that shell by name."]}, "notes": ["Sm is calculated as trivalent, with its 4f electrons held in the core, so their moment and levels are left out. Its PAW file is pslibrary's, regenerated by Quantum ESPRESSO 7.5's atomic code with an added f projector that was set by agreement with VASP.", "Holding 4f in the core can leave false steps in formation energy against La and Lu, which keep it in the valence. We haven't measured them in BLYP. A frozen 4f shell overstates the lanthanides' contraction. In our r²SCAN tests against measured cells, insulators' volumes were typically 2% too large with Pr or Nd and 1 to 2% too small with Dy to Tm, against 0.5% too large with Y, La or Lu. Sm's empty 4f level may really lie below the conduction band, and narrow the gap."], "values": {"volume_Å3_per_atom": 36.14, "density_g_per_cm3": 4.41, "formation_energy_eV_per_atom": -1.188, "band_gap_eV": 1.56, "least_direct_gap_eV": 1.56, "magnetic_order_without_4f_moments": "none"}, "structure": {"cell": {"a": 7.082, "b": 7.369, "c": 19.386}, "sites": [["Cs", "4a", -0.0332, -0.0019, 0.0342], ["Sm", "4a", 0.2086, 0.5267, 0.7271], ["Ge", "4a", 0.2097, 0.0109, 0.331], ["Se", "4a", 0.0579, 0.7555, 0.8523], ["Se", "4a", 0.0614, 0.5055, 0.0952], ["Se", "4a", 0.0977, 0.2599, 0.8417], ["Se", "4a", 0.093, 0.0885, 0.2183]], "relaxed_in": "BLYP", "starting_structure": "a measured one from the Crystallography Open Database", "before_relaxation": {"space_group": "P2_12_12_1", "cell": {"a": 6.707, "b": 7.067, "c": 18.334}, "sites": [["Cs", "4a", 0.007, 0.0073, 0.0307], ["Sm", "4a", 0.2068, 0.5184, 0.7265], ["Ge", "4a", 0.2108, 0.0177, 0.3356], ["Se", "4a", 0.0556, 0.7395, 0.8564], ["Se", "4a", 0.0641, 0.5145, 0.0879], ["Se", "4a", 0.0958, 0.2576, 0.8492], ["Se", "4a", 0.1034, 0.0794, 0.2161]]}}, "measured": ["Measured at 298 K: a = 6.707 Å, b = 7.067 Å and c = 18.334 Å (Martin and Dorhout, Inorganic Chemistry, 2003; COD 4310304). The relaxed volume is 16.4% larger. In the measured cell, the relaxed fractional coordinates put every atom within 0.29 Å of its measured place. One Cs atom's nearest Ge in the measured crystal lies at 4.05 Å, and in the relaxed one those two lie 4.56 Å apart. Either the calculation or the measurement may be at fault, since published coordinates are often much less sure than the cell."], "notes_on_the_results": {"notes": ["Relaxed CsSmGeSe₄: space group P2_12_12_1, 28 atoms in the primitive cell, 36.14 Å³ per atom, 4.41 g/cm³", "Neighbours: Cs has 8 Se at 3.74 to 4.30 Å [1 more Se at 4.90 Å]. Sm has 7 Se at 3.04 to 3.17 Å. Ge has 4 Se at 2.39 to 2.43 Å [GeSe₄ tetrahedron, angles 101 to 118°]. Se1 and Se3 have 1 Ge at 2.42 to 2.43 Å, 2 Sm at 3.07 to 3.15 Å and 2 Cs at 3.98 to 4.30 Å. Se2 has 1 Ge at 2.39 Å, 1 Sm at 3.04 Å and 3 Cs (1 at 3.81, 1 at 3.88 and 1 at 3.98 Å). Se4 has 1 Ge at 2.41 Å, 2 Sm at 3.04 and 3.17 Å and 1 Cs at 3.74 Å. The shortest Sm–Ge distance is 3.72 Å.", "DFT ends in this structure both from the starting structure and from a learned potential's guess.", "Formation energy: −1.188 eV per atom, from bcc Cs (space group Im-3m), rhombohedral Sm (space group R-3m), Ge (space group Fd-3m) and trigonal Se (space group P3_121).", "Magnetism: no moments survive from a start with parallel spins. Sm's 4f moment is left out, since its 4f electrons are held in the core.", "Band gap (BLYP): 1.56 eV, direct, at Γ."]}, "run_times": {"this_calculation": ["The learned potential PET-OMat, first guess at the structure, which DFT may not use (28 atoms): 8 s on 4 vCPUs (AMD EPYC).", "Our DFT code, BLYP single point, 2 runs (28 atoms, 12 k-points, spin-polarised): 80 to 94 s each on 4 vCPUs (AMD EPYC).", "Our DFT code, BLYP relaxation, 3 runs (28 atoms): from 45 s (36 k-points, 2 steps) to 92 s (12 k-points, 10 steps) on 16 vCPUs, summing to 3.1 min.", "Our DFT code, BLYP relaxation (28 atoms, 8 k-points, 10 steps): 6.7 min on 4 vCPUs (Intel Xeon).", "Our DFT code, BLYP single point with band energies (28 atoms, 12 k-points, bands at 33 k-points): 53 s on 16 vCPUs (AMD EPYC).", "Our DFT code, BLYP single point with band energies (28 atoms, 12 k-points, bands at 4 k-points): 1.9 min on 4 vCPUs (Intel Xeon).", "Together these used 1.9 vCPU-hours."]}}